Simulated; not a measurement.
{"material": "Fm-3m ThP(100) on Fm-3m Al(100)", "family": "joints between two conductors", "design": {"substrate": "Al", "film": "ThP", "fit": 1}, "method": "One abrupt interface between two stoichiometric slabs in vacuum, at 0 K, with the film strained to the substrate. Indices are on the axes of each space group's standard setting. Each crystal was relaxed beforehand in r²SCAN+rVV10 in VASP. The learned potential PET-MAD ranked its faces and endings, and with D3 chose the arrangement, and but for magnetic metals and some other magnets set the film's thinning and inner displacements and each slab's far face, which DFT holds as they are. r²SCAN+rVV10 in our DFT code (PAW, 480 eV, dipole correction) relaxed up to 6 Å on each side of the interface, and the same atoms of each slab alone, for up to three pairs of endings. The values are those of the pair with the highest work of separation less the cost of its two cuts, which is the potential's less what the bare slabs gain in DFT.", "check_against_measurements": {"summary": "The works were compared with published values for 30 pairs. The 6 pairs of solid elements, whose values rest on estimated surface energies, were 0.27 J/m² off (root mean square), but the 24 of a metal on a carbide, nitride or boride, mostly measured as liquid drops and then raised by 28% (the median by which the solid metals' calculated surface energies exceed their liquids' measured surface tensions), were 1.3 J/m² too high on average, and their differences hardly beat predicting none (1.15 against 1.26 J/m²). The work functions of 41 faces, nearly all of elements, were 0.31 eV off, and 0.11 eV too low on average. Works between other compounds, and the distance, are unchecked. About a fifth of the library was added after this comparison: most of its magnets, ordered alloys and semimetals, every crystal of over 24 atoms, and those with Pr, Nd or a noble gas.", "properties": {"work of separation": {"bar": "missed, with an error in a change of 1.18 J/m², against a bar of 0.45 and 1.44 for predicting no change", "least_change_taken_as_resolved": "1.45 J/m²"}, "contact potential": {"bar": "missed, with an error in a change of 0.41 eV, against a bar of 0.30 and 0.82 for predicting no change", "least_change_taken_as_resolved": "0.45 eV"}}}, "warnings": ["Nothing tests how far the two crystals would react in time, or whether this interface could be grown. Other faces, endings or oxygen contents can give very different values."], "substrate": {"formula": "Al", "space_group": "Fm-3m", "lattice_lengths_A": [3.978, 3.978, 3.978], "face": "(100)", "cells_in_the_ending": 1, "outer_planes_before_relaxing": "Al, Al at 2.0 Å", "bare_work_function_eV": 4.3}, "film": {"formula": "ThP", "space_group": "Fm-3m", "lattice_lengths_A": [5.854, 5.854, 5.854], "face": "(100)", "cells_in_the_ending": 1, "outer_planes_before_relaxing": "ThP, ThP at 2.9 Å", "on_the_relaxed_bare_face": "each element's outermost atom lies at a depth of 0.0 Å for P and 0.2 Å for Th", "note": "The lattice lengths are the unstrained crystal's, and the bare levels the strained film's.", "bare_work_function_eV": 2.88}, "fit": "8 cells of ThP(100) on 17 of Al(100), with [010] along [03-5], in 134.5 Å² and 166 atoms; the film is strained by −1.0% and −1.0% in the plane and +0.4% along its normal", "values": {"work_of_separation_J_per_m2": 1.46, "shortest_distance_across_A": 2.43, "contact_potential_eV": -1.42}, "standard_errors": {}, "definitions": {"work_of_separation_J_per_m2": "The energy to part the interface into two relaxed slabs, with the film still strained.", "shortest_distance_across_A": "The shortest distance between an atom of the substrate and one of the film.", "contact_potential_eV": "The film's work function less the substrate's, on the bare faces that join."}, "search": ["the learned potential PET-MAD, with D3's dispersion, relaxed 32 placings, and has a work of separation of 1.51 J/m² for this one", "ThP ends, before relaxing and in one cell of its face, in ThP, ThP at 2.9 Å"], "other_endings": [], "bonding": "shortest distance across 2.43 Å (P–Al, the film's atom first); contacts within 1.17 times their covalent radii and 0.7 Å of both atoms' shortest: P–Al 0.7 per nm² at 2.43 Å, Th–Al 17.8 per nm² at 3.12–3.58 Å", "structure": {"cell_A": [[2.813, 11.251, 0.0], [-11.251, 2.813, 0.0], [0.0, 0.0, 35.84]], "symbols": "Al Al Al Al Al Al Al Al Al Al Al Al Al Al Al Al Al Al Al Al Al Al Al Al Al Al Al Al Al Al Al Al Al Al Al Al Al Al Al Al Al Al Al Al Al Al Al Al Al Al Al Al Al Al Al Al Al Al Al Al Al Al Al Al Al Al Al Al Al Al Al Al Al Al Al Al Al Al Al Al Al Al Al Al Al Al Al Al Al Al Al Al Al Al Al Al Al Al Al Al Al Al Th P Th P Th P Th P Th P Th P Th P Th P Th P Th P Th P Th P Th P Th P Th P Th P Th P Th P Th P Th P Th P Th P Th P Th P Th P Th P Th P Th P Th P Th P Th P Th P", "substrate_atoms": 102, "positions_from_the_learned_potential_A": [[-7.03, 4.22, 7.06], [-8.44, 2.81, 9.09], [-7.03, 4.22, 11.11], [-8.45, 2.81, 13.14], [-7.01, 4.18, 15.13], [-8.53, 2.72, 17.15], [-7.03, 7.03, 7.06], [-8.44, 5.62, 9.09], [-7.03, 7.03, 11.11], [-8.44, 5.62, 13.13], [-7.0, 6.96, 15.15], [-8.33, 5.53, 17.15], [-7.03, 9.84, 7.06], [-8.44, 8.44, 9.09], [-7.03, 9.84, 11.11], [-8.43, 8.44, 13.12], [-7.05, 9.86, 15.13], [-8.28, 8.43, 17.14], [-7.03, 12.65, 7.06], [-8.44, 11.25, 9.09], [-7.03, 12.66, 11.11], [-8.45, 11.26, 13.13], [-7.08, 12.64, 15.14], [-8.6, 11.26, 17.18], [-4.22, 4.22, 7.06], [-5.63, 2.81, 9.09], [-4.22, 4.22, 11.11], [-5.63, 2.8, 13.13], [-4.23, 4.21, 15.13], [-5.64, 2.66, 17.14], [-4.22, 7.03, 7.06], [-5.63, 5.62, 9.09], [-4.22, 7.03, 11.11], [-5.63, 5.62, 13.13], [-4.2, 7.02, 15.05], [-5.55, 5.49, 17.28], [-4.22, 9.84, 7.06], [-5.63, 8.44, 9.09], [-4.22, 9.84, 11.11], [-5.65, 8.44, 13.1], [-4.24, 9.83, 15.06], [-5.51, 8.39, 16.95], [-4.22, 12.65, 7.06], [-5.63, 11.25, 9.09], [-4.22, 12.66, 11.11], [-5.63, 11.26, 13.12], [-4.29, 12.63, 15.16], [-5.77, 11.19, 17.27], [-1.41, 4.22, 7.06], [-2.82, 2.81, 9.09], [-1.41, 4.22, 11.11], [-2.81, 2.82, 13.13], [-1.34, 4.25, 15.16], [-2.81, 2.98, 17.17], [-1.41, 7.03, 7.06], [-2.82, 5.62, 9.09], [-1.41, 7.03, 11.11], [-2.81, 5.6, 13.09], [-1.39, 7.06, 15.05], [-2.76, 5.75, 16.94], [-1.41, 9.84, 7.06], [-2.82, 8.44, 9.09], [-1.41, 9.84, 11.11], [-2.81, 8.44, 13.11], [-1.43, 9.87, 15.06], [-2.81, 8.44, 17.66], [-4.22, 1.4, 7.06], [-2.82, 11.25, 9.09], [-4.22, 1.41, 11.11], [-2.81, 11.28, 13.1], [-4.2, 1.43, 15.13], [-2.86, 11.14, 16.95], [-9.85, 4.22, 7.06], [2.81, 11.25, 9.09], [-9.84, 4.22, 11.11], [0.0, 0.01, 13.14], [-9.84, 4.22, 15.19], [-0.09, 0.1, 17.15], [-9.85, 7.03, 7.06], [-0.0, 2.81, 9.09], [-9.84, 7.03, 11.11], [0.01, 2.81, 13.13], [-9.79, 7.06, 15.13], [0.11, 2.93, 17.14], [1.4, 7.03, 7.06], [-0.0, 5.62, 9.09], [1.41, 7.03, 11.11], [0.01, 5.62, 13.13], [1.42, 7.03, 15.13], [0.15, 5.7, 17.29], [1.4, 9.84, 7.06], [-0.0, 8.44, 9.09], [1.41, 9.84, 11.11], [0.02, 8.44, 13.09], [1.38, 9.92, 15.16], [-0.12, 8.49, 16.95], [-1.41, 1.4, 7.06], [-0.0, 11.25, 9.09], [-1.41, 1.41, 11.11], [0.01, 11.26, 13.13], [-1.42, 1.46, 15.14], [-0.05, 11.4, 17.28], [-0.67, 4.94, 28.57], [-3.48, 5.65, 28.78], [-3.48, 5.65, 25.77], [-0.67, 4.95, 25.78], [-0.69, 4.93, 22.87], [-3.5, 5.65, 22.85], [-3.52, 5.63, 19.93], [-0.74, 4.94, 19.92], [0.74, 10.57, 28.57], [-2.08, 11.27, 28.78], [-2.08, 11.28, 25.77], [0.73, 10.57, 25.78], [0.75, 10.56, 22.87], [-2.07, 11.27, 22.85], [-2.05, 11.28, 19.93], [0.74, 10.51, 19.92], [-9.81, 4.24, 28.57], [-1.37, 2.13, 28.78], [-1.37, 2.13, 25.77], [-9.81, 4.24, 25.78], [-9.81, 4.24, 22.88], [-1.38, 2.12, 22.81], [-1.38, 2.04, 19.82], [-9.82, 4.24, 19.99], [-6.3, 6.35, 28.57], [-9.11, 7.05, 28.78], [-9.11, 7.06, 25.77], [-6.3, 6.35, 25.78], [-6.31, 6.37, 22.87], [-9.13, 7.06, 22.81], [-9.2, 7.05, 19.82], [-6.31, 6.41, 19.93], [-8.41, 9.86, 28.57], [0.03, 7.76, 28.78], [0.03, 7.76, 25.77], [-8.41, 9.87, 25.78], [-8.41, 9.87, 22.87], [0.03, 7.75, 22.85], [0.05, 7.73, 19.93], [-8.41, 9.86, 19.94], [-4.89, 11.97, 28.57], [-7.7, 12.68, 28.78], [-7.7, 12.68, 25.77], [-4.89, 11.98, 25.78], [-4.88, 11.99, 22.87], [-7.69, 12.68, 22.81], [-7.61, 12.67, 19.82], [-4.83, 11.98, 19.93], [-4.19, 2.83, 28.57], [-7.0, 3.54, 28.78], [-7.0, 3.54, 25.77], [-4.19, 2.84, 25.78], [-4.19, 2.84, 22.87], [-7.0, 3.55, 22.81], [-7.0, 3.62, 19.82], [-4.19, 2.83, 19.94], [-2.78, 8.46, 28.57], [-5.59, 9.16, 28.78], [-5.59, 9.17, 25.77], [-2.78, 8.46, 25.78], [-2.78, 8.46, 22.93], [-5.6, 9.18, 22.85], [-5.6, 9.19, 19.93], [-2.78, 8.46, 20.08]], "relaxed_positions_A": [[-7.03, 4.22, 7.06], [-8.44, 2.81, 9.09], [-7.03, 4.22, 11.11], [-8.44, 2.82, 13.11], [-7.01, 4.17, 15.14], [-8.53, 2.71, 17.16], [-7.03, 7.03, 7.06], [-8.44, 5.62, 9.09], [-7.03, 7.03, 11.11], [-8.44, 5.62, 13.11], [-7.0, 6.97, 15.13], [-8.32, 5.53, 17.16], [-7.03, 9.84, 7.06], [-8.44, 8.44, 9.09], [-7.03, 9.84, 11.11], [-8.43, 8.44, 13.1], [-7.04, 9.85, 15.1], [-8.26, 8.42, 17.15], [-7.03, 12.65, 7.06], [-8.44, 11.25, 9.09], [-7.03, 12.66, 11.11], [-8.45, 11.25, 13.1], [-7.09, 12.64, 15.14], [-8.62, 11.28, 17.16], [-4.22, 4.22, 7.06], [-5.63, 2.81, 9.09], [-4.22, 4.22, 11.11], [-5.62, 2.8, 13.1], [-4.22, 4.21, 15.11], [-5.64, 2.63, 17.15], [-4.22, 7.03, 7.06], [-5.63, 5.62, 9.09], [-4.22, 7.03, 11.11], [-5.63, 5.62, 13.1], [-4.19, 7.02, 15.04], [-5.55, 5.46, 17.29], [-4.22, 9.84, 7.06], [-5.63, 8.44, 9.09], [-4.22, 9.84, 11.11], [-5.65, 8.44, 13.08], [-4.23, 9.82, 15.04], [-5.48, 8.38, 16.96], [-4.22, 12.65, 7.06], [-5.63, 11.25, 9.09], [-4.22, 12.66, 11.11], [-5.63, 11.26, 13.1], [-4.28, 12.63, 15.13], [-5.8, 11.19, 17.28], [-1.41, 4.22, 7.06], [-2.82, 2.81, 9.09], [-1.41, 4.22, 11.11], [-2.81, 2.82, 13.1], [-1.34, 4.25, 15.13], [-2.79, 3.0, 17.16], [-1.41, 7.03, 7.06], [-2.82, 5.62, 9.09], [-1.41, 7.03, 11.11], [-2.81, 5.6, 13.08], [-1.39, 7.06, 15.03], [-2.76, 5.77, 16.96], [-1.41, 9.84, 7.06], [-2.82, 8.44, 9.09], [-1.41, 9.84, 11.11], [-2.81, 8.44, 13.08], [-1.44, 9.86, 15.04], [-2.81, 8.44, 17.77], [-4.22, 1.4, 7.06], [-2.82, 11.25, 9.09], [-4.22, 1.41, 11.11], [-2.82, 11.27, 13.08], [-4.21, 1.42, 15.11], [-2.87, 11.11, 16.97], [-9.85, 4.22, 7.06], [2.81, 11.25, 9.09], [-9.84, 4.22, 11.11], [0.0, 0.01, 13.11], [-9.84, 4.22, 15.16], [-0.1, 0.11, 17.16], [-9.85, 7.03, 7.06], [-0.0, 2.81, 9.09], [-9.84, 7.03, 11.11], [0.01, 2.81, 13.11], [-9.79, 7.06, 15.14], [0.11, 2.93, 17.15], [1.4, 7.03, 7.06], [-0.0, 5.62, 9.09], [1.41, 7.03, 11.11], [0.0, 5.62, 13.1], [1.41, 7.03, 15.11], [0.16, 5.69, 17.3], [1.4, 9.84, 7.06], [-0.0, 8.44, 9.09], [1.41, 9.84, 11.11], [0.02, 8.44, 13.08], [1.38, 9.91, 15.13], [-0.14, 8.49, 16.96], [-1.41, 1.4, 7.06], [-0.0, 11.25, 9.09], [-1.41, 1.41, 11.11], [0.01, 11.25, 13.1], [-1.43, 1.46, 15.14], [-0.06, 11.42, 17.29], [-0.67, 4.94, 28.71], [-3.49, 5.64, 28.91], [-3.49, 5.64, 25.9], [-0.68, 4.94, 25.91], [-0.68, 4.94, 23.01], [-3.5, 5.65, 22.92], [-3.53, 5.62, 19.97], [-0.74, 4.93, 20.13], [0.73, 10.56, 28.71], [-2.08, 11.27, 28.91], [-2.08, 11.27, 25.9], [0.73, 10.57, 25.91], [0.74, 10.56, 23.01], [-2.07, 11.27, 22.92], [-2.05, 11.29, 19.97], [0.74, 10.5, 20.14], [-9.82, 4.23, 28.71], [-1.38, 2.12, 28.91], [-1.38, 2.13, 25.9], [-9.82, 4.24, 25.91], [-9.82, 4.24, 23.02], [-1.38, 2.12, 22.89], [-1.38, 2.05, 19.85], [-9.82, 4.24, 20.17], [-6.3, 6.34, 28.71], [-9.11, 7.05, 28.91], [-9.11, 7.05, 25.9], [-6.3, 6.35, 25.91], [-6.31, 6.35, 23.01], [-9.12, 7.06, 22.89], [-9.19, 7.05, 19.86], [-6.32, 6.41, 20.13], [-8.41, 9.86, 28.71], [0.03, 7.75, 28.91], [0.03, 7.75, 25.9], [-8.41, 9.86, 25.91], [-8.41, 9.86, 23.02], [0.02, 7.75, 22.92], [0.05, 7.72, 19.97], [-8.41, 9.86, 20.15], [-4.89, 11.97, 28.71], [-7.71, 12.67, 28.91], [-7.71, 12.68, 25.9], [-4.9, 11.97, 25.91], [-4.89, 11.98, 23.01], [-7.7, 12.67, 22.89], [-7.63, 12.68, 19.85], [-4.83, 11.99, 20.14], [-4.19, 2.83, 28.71], [-7.0, 3.53, 28.91], [-7.0, 3.54, 25.9], [-4.19, 2.83, 25.91], [-4.19, 2.83, 23.02], [-7.0, 3.55, 22.89], [-7.01, 3.61, 19.85], [-4.19, 2.83, 20.15], [-2.78, 8.45, 28.71], [-5.6, 9.16, 28.91], [-5.6, 9.16, 25.9], [-2.79, 8.46, 25.91], [-2.79, 8.46, 23.04], [-5.6, 9.17, 22.92], [-5.62, 9.2, 19.97], [-2.79, 8.46, 20.2]], "largest_force_eV_per_A": 0.062}, "run_times": ["structure search with the learned potential PET-MAD and D3 (166 atoms): 226 s on 16 vCPUs (AMD EPYC).", "r²SCAN+rVV10 relaxation of a slab in our DFT code, 3 runs (64 to 166 atoms): 61 to 455 s each on 16 vCPUs (AMD EPYC, Intel Xeon).", "r²SCAN+rVV10 single point of a slab in our DFT code, 3 runs (64 to 166 atoms): 60 to 433 s each on 16 vCPUs (AMD EPYC, Intel Xeon)."]}